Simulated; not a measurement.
{"formula": "Pd2PuO6", "space_group": "P-31m", "property": "refractive index and optical absorption", "method": {"name": "r²SCAN by independent particles, moved to HSE06's gap, without excitons, local fields, phonons or spin–orbit coupling", "program": "dft", "known_error": "We have no test on magnets, and in our tests on 54 other crystals with direct gaps over 1.2 eV, it missed the refractive index measured below the gap by 3% on average."}, "notes": ["Spin–orbit coupling, which is left out, splits a partly filled f shell, and may change the gap and this spectrum markedly.", "The onsets share the error of HSE06's gap. We have no test on such magnets, and in our tests on four magnetic dioxides of actinides HSE06 missed the measured gap by 0.3 eV on average.", "The remaining notes are on the crystal's structure and ground state.", "A partly filled 5f shell has several states in r²SCAN, and a calculation can end in one that is up to 0.1 eV per atom above the lowest, with another gap and another ranking of the magnetic orders.", "r²SCAN puts the filled 5f levels of plutonium too high and the empty ones too low, so the real gap may be much wider than r²SCAN's, as it was by 1.5 to 2 eV in our tests of three dioxides.", "r²SCAN can choose the wrong magnetic order, or give one to a crystal that really has none."], "caution": "Some of these results are doubtful; see the notes after them.", "values": {"refractive_index_at_long_wavelengths": 2.79, "electronic_permittivity": 7.77, "refractive_index_at_589_nm": 3.07, "refractive_index_at_589_nm_by_polarisation": {"across c": 3.06, "along c": 3.09}, "birefringence_at_long_wavelengths": 0.01, "birefringence_at_589_nm": 0.036, "abbe_number": 6.4, "onset_of_direct_absorption_at_1_per_μm_eV": 2.84, "onset_above_band_gap_eV": 0.07, "onset_of_direct_absorption_at_10_per_μm_eV": 2.84, "direct_absorption_at_589_nm_per_μm": 0, "efficiency_of_an_ideal_solar_cell_0.5_μm_thick_by_direct_absorption_percent": 6.2}, "structure": {"cell": {"a": 5.14, "c": 4.8}, "sites": [["Pd", "2c", "1/3", "2/3", 0], ["Pu", "1b", 0, 0, 0.5], ["O", "6k", 0.3511, 0, 0.2275]], "relaxed_in": "r²SCAN", "starting_structure": "a calculated one from the Alexandria database"}, "ground_state": {"method": "r²SCAN", "program": "dft", "energy_above_hull_meV_per_atom": 15, "magnetic_order": "antiferromagnetic"}, "notes_on_the_results": {"notes": ["Every transition is moved up by 1.62 eV, which makes the least direct gap 2.84 eV, as in HSE06. The band gap in HSE06 is 2.77 eV, and without phonons nothing is absorbed between the two.", "The transition across r²SCAN's least direct gap is weak: its Kane energy 2|p|²/m is 0.03 eV, as a mean over polarisations (0.05 across c and 0.00 along c). The first transition at that point whose mean Kane energy is 1 eV or more lies 2.96 eV higher. But absorption is strong just above that gap, so the transition across the least direct gap doesn't describe the edge.", "Up to 10 eV, the mean ε₂, smoothed by 0.1 eV, has peaks of 12 at 3.3 eV, 12 at 6.0 eV and 3.8 at 8.4 eV.", "Sunlight (AM1.5G) offers 3.3 mA/cm² above the band gap of 2.77 eV, of which a film 500 nm thick on a mirror, with no reflection at its front, absorbs 2.7 by direct transitions. With only the radiative loss of a perfect absorber with that gap, a film's efficiency would be 6.2%. That is as uncertain as the absorption near the edge.", "The shift exceeds the gap that it corrects, so the strength of the absorption near the edge is uncertain. Where that absorption is strong, the index is uncertain too, even at long wavelengths. In a magnet one shift for all transitions is crude, and those within an ion's own shell, which colour many such crystals, are missing. With Pu, spin–orbit coupling could lower the edge by anything from almost nothing to about 1.2 eV, and no value from this spectrum is corrected for that. If p, d or f levels of Pu form a band edge, spin–orbit coupling mixes them, which can brighten a weak or forbidden transition, though not one that parity forbids. r²SCAN misplaces the f levels of Pu, so the transitions from or to them are unreliable.", "The remaining notes are on the crystal's structure and ground state.", "The ground state's moments on plutonium are the spins alone, without the orbital moments that spin–orbit coupling brings. The real moments on plutonium, and their order, may be quite different, or they may vanish."]}, "run_times": {"this_property": ["HSE06 single point with band energies, 2 runs (18 atoms, 48 k-points, bands at 4 k-points, spin-polarised): 3.1 to 4.5 min each on 16 vCPUs (Intel Xeon).", "PBEsol+U single point, 2 runs (18 atoms, 12 k-points, spin-polarised): 9 to 18 s each on 4 vCPUs (Intel Xeon).", "PBEsol+U search for the lowest filling of the orbitals (18 atoms, 12 k-points, spin-polarised, light settings): 48 s on 4 vCPUs (Intel Xeon).", "r²SCAN single point with independent-particle optics, 2 runs (18 atoms, 256 k-points, spin-polarised): 14 s (1 k-point for the optics, 67 empty bands) and 9.3 min (94 empty bands, k·p interpolation between the k-points) on 16 vCPUs.", "Together these used 4.6 vCPU-hours."]}}